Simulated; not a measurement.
{"formula": "CsK3Tl2Cl6", "space_group": "C2/m", "property": "band gap", "method": {"name": "HSE06, without phonons or spin–orbit coupling, but for the values that name the coupling", "program": "dft", "known_error": "In our tests on ten halides of Tl or Pb, HSE06 without spin–orbit coupling missed the measured gap by 0.3 eV on average, either way."}, "notes": ["The change that spin–orbit coupling makes to the gap is from HSE06 made self-consistent with it.", "In our tests on five halides of Tl or Pb, HSE06's gap with the coupling was 0.4 to 1.0 eV narrower than the measured one.", "Coordinates of k are in the reciprocal axes of the conventional cell."], "values": {"band_gap_eV": 5.06, "gap_type": "direct", "valence_top_at": "zone-boundary point k = (1, 0, −0.5)", "conduction_bottom_at": "zone-boundary point k = (1, 0, −0.5)", "least_direct_gap_eV": 5.06, "band_gap_with_spin_orbit_eV": 4.83, "least_direct_gap_with_spin_orbit_eV": 4.83}, "structure": {"cell": {"a": 19.821, "b": 4.481, "c": 9.128, "beta": 104.73}, "sites": [["Cs", "2a", 0, 0, 0], ["K", "2c", 0, 0, 0.5], ["K", "4i", 0.3337, 0, 0.1712], ["Tl", "4i", 0.3317, 0, 0.6661], ["Cl", "4i", 0.1663, 0, 0.585], ["Cl", "4i", 0.1745, 0, 0.0791], ["Cl", "4i", 0.4972, 0, 0.2717]], "relaxed_in": "r²SCAN+rVV10", "starting_structure": "a calculated one from the Alexandria database"}, "ground_state": {"method": "r²SCAN+rVV10", "program": "dft", "energy_above_hull_meV_per_atom": 29, "band_gap_eV": 4.41, "band_gap_with_spin_orbit_eV": 4.17, "magnetic_order": "none"}, "run_times": {"this_property": ["HSE06 single point with band energies, 2 runs (12 atoms): 5 s (10 k-points, bands at 1 k-point) and 8 s (15 k-points, bands at 7 k-points) on 16 vCPUs (AMD EPYC).", "HSE06+SOC single point with band energies (12 atoms, 10 k-points, bands at 1 k-point): 21 s on 16 vCPUs (AMD EPYC).", "Together these used 9.1 vCPU-minutes."]}}